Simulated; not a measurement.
{"formula": "AgHf2(PO4)3", "space_group": "R-3c", "property": "effective masses", "method": {"name": "r²SCAN without spin–orbit coupling or phonons, as the bare bands' conductivity masses, averaged over each edge's carriers at 300 K", "program": "The DFT code and BoltzTraP2 26.3.1", "known_error": "We have no test on bands as narrow as its holes', whose masses depend strongly on the functional, and whose real carriers often hop as small polarons, while in our tests the electrons' masses of 12 semiconductors were 8% off HSE06's."}, "notes": ["A carrier's mass is the harmonic mean over directions.", "The distance to the next band is the least at one k-point, among the states within 0.1 eV of the edge.", "The remaining notes are on the crystal's structure and ground state.", "r²SCAN puts Cu's and Ag's filled d levels too high, so such a compound's gap is typically 0.8 to 1.5 eV too narrow, and can close."], "values": {"electron_mass_mₑ": 0.79, "electron_masses_by_direction_mₑ": {"in the ab plane": 0.82, "along c": 0.74}, "electron_density_of_states_mass_mₑ": 0.76, "effective_density_of_conduction_states_at_300_K_per_cm3": 1.7e+19, "conduction_bottom_at": "Γ", "distance_to_the_next_conduction_band_eV": 0.67, "hole_mass_mₑ": 4.4, "hole_masses_by_direction_mₑ": {"in the ab plane": 6.5, "along c": 2.7}, "hole_density_of_states_mass_mₑ": 7.4, "effective_density_of_valence_states_at_300_K_per_cm3": 5.1e+20, "valence_top_at": "Γ", "distance_to_the_next_valence_band_eV": 0.0}, "structure": {"cell": {"a": 8.83, "c": 22.731}, "sites": [["Ag", "6b", 0, 0, 0], ["Hf", "12c", 0, 0, 0.1451], ["P", "18e", 0.2895, 0, 0.25], ["O", "36f", 0.0177, 0.2, 0.195], ["O", "36f", 0.0247, 0.195, 0.9121]], "relaxed_in": "r²SCAN", "starting_structure": "a calculated one from the Materials Cloud three-dimensional crystals database, as copied in the data set Massive Atomic Diversity"}, "ground_state": {"method": "r²SCAN", "program": "dft", "energy_above_hull_meV_per_atom": 0, "magnetic_order": "none"}, "notes_on_the_results": {"notes": ["Two bands meet at the valence top."]}, "run_times": {"this_property": ["r²SCAN single point with band energies, 5 runs (36 atoms, 25 k-points): from 10 s (bands at 19 k-points) to 79 s (bands at 320 k-points) on 16 vCPUs (AMD EPYC), summing to 3.5 min.", "BoltzTraP2, band interpolation and Boltzmann transport (36 atoms, 5 bands, 244 irreducible k-points): 3 s on 4 vCPUs (AMD EPYC).", "Together these used 56 vCPU-minutes."]}}